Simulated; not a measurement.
{"formula": "Ac2TiN3H", "space_group": "Immm", "property": "effective masses", "method": {"name": "r²SCAN without spin–orbit coupling or phonons, as the bare bands' conductivity masses, averaged over each edge's carriers at 300 K", "program": "The DFT code and BoltzTraP2 26.3.1"}, "notes": ["A carrier's mass is the harmonic mean over directions.", "The distance to the next band is the least at one k-point, among the states within 0.1 eV of the edge.", "Coordinates of k are in the reciprocal axes of the conventional cell."], "caution": "Some of these results are doubtful; see the notes after them.", "values": {"electron_mass_mₑ": 0.38, "electron_masses_by_direction_mₑ": {"along b": 0.15, "along a": 0.83, "along c": 9.5}, "electron_density_of_states_mass_mₑ": 1.3, "effective_density_of_conduction_states_at_300_K_per_cm3": 3.7e+19, "conduction_bottom_at": "zone-boundary point k = (0.5, 0, 0.5)", "distance_to_the_next_conduction_band_eV": 1.06, "hole_mass_mₑ": 0.63, "hole_masses_by_direction_mₑ": {"along c": 0.46, "along b": 0.55, "along a": 1.3}, "hole_density_of_states_mass_mₑ": 1.0, "effective_density_of_valence_states_at_300_K_per_cm3": 2.6e+19, "valence_top_at": "zone-boundary point k = (0.5, 0, 0.5)", "distance_to_the_next_valence_band_eV": 0.59}, "structure": {"cell": {"a": 3.836, "b": 4.064, "c": 13.413}, "sites": [["Ac", "4i", 0, 0, 0.3532], ["Ti", "2a", 0, 0, 0], ["N", "2d", 0.5, 0, 0.5], ["N", "4i", 0, 0, 0.1547], ["H", "2b", 0, 0.5, 0.5]], "relaxed_in": "r²SCAN", "starting_structure": "a calculated one from the Alexandria database"}, "ground_state": {"method": "r²SCAN", "program": "dft", "energy_above_hull_meV_per_atom": 4, "magnetic_order": "none"}, "notes_on_the_results": {"notes": ["The gap of these bands, 0.25 eV, is well under HSE06's with spin–orbit coupling, 0.85, so a light band's mass is probably too light.", "The remaining notes are on the crystal's structure and ground state.", "In r²SCAN, a gap as narrow as this crystal's is often half the real one, or less."], "on_the_method": {"known_error": "These bands' gap is far from HSE06's, which our tests don't cover, and a light band's mass can then be off by a factor of two or more."}}, "run_times": {"this_property": ["r²SCAN single point with band energies, 3 runs (7 atoms, 240 k-points): from 22 s (bands at 255 k-points) to 29 s (bands at 251 k-points) on 4 vCPUs (Intel Xeon), summing to 77 s.", "r²SCAN single point with band energies, 2 runs (7 atoms, 240 k-points, bands at 320 k-points): 5 to 8 s each on 16 vCPUs.", "BoltzTraP2, band interpolation and Boltzmann transport (7 atoms, 3 bands, 571 irreducible k-points): 10 s on 4 vCPUs (AMD EPYC).", "Together these used 9.3 vCPU-minutes."]}}